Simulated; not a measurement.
{"formula": "CrH2P3O10", "space_group": "P2_1/c", "property": "orbital make-up of the electronic states", "method": {"name": "r²SCAN+U (U = 1 eV on Cr), with Löwdin's projections of the states", "program": "our DFT code", "known_error": "In our tests on eleven compounds of Cr to Ni, VASP's U, which acts on other orbitals than our DFT code's, gave the d states 1 to 9 points more of the valence edge, in one made the lowest empty state another band's, and moved the d states' centre up by up to 0.4 eV and the anion's p down by up to 0.6 in the five where those were compared, while another choice of orbitals often changes a share by 10 to 60% of itself."}, "notes": ["Our DFT code projects the states on free atoms' orbitals, made orthogonal by Löwdin's method, and our own script averages over energy, so counts and shares are approximate.", "A shell's centre is the mean energy of the middle 80% of its filled states, over all its element's atoms, and its marks are the means around their 10% and 90% points. Its count includes its share of the bonds, so a formally empty shell has one too.", "Energies are from the valence-band top, and states are counted down to −12 eV. A shell may have gaps between its marks, so its centre is a mean and needn't be a level. Weight in a distant band can pull a mark far out, and the centre too.", "The U lowers the filled states of the shell that it acts on and raises the empty ones, so these figures depend on its size.", "The shares of the highest filled and the lowest empty state are means over any states that are degenerate with them. Those within 0.3 eV can differ, since a flatter band nearby can outweigh that state.", "The rest of the states lies in shells that aren't named, such as most elements' outer s, or in no orbital, as between the atoms. Most metals' empty p shells aren't projected on, so their neighbours' counts and shares take in part of that weight.", "The remaining notes are on the crystal's structure and ground state.", "In our tests on oxides, the gap in r²SCAN with a U missed measured ones by 0.5 eV on average, and was about as often too wide as too narrow.", "r²SCAN+U can choose the wrong magnetic order, or give one to a crystal that really has none."], "caution": "Some of these results are doubtful; see the notes after them.", "values": {"filled_shells": {"Cr 3d": {"electrons_per_atom": 4.0, "centre_eV": -2.16, "lower_mark_eV": -6.1, "upper_mark_eV": -0.1}, "H 1s": {"electrons_per_atom": 0.4, "centre_eV": -8.35, "lower_mark_eV": -10.6, "upper_mark_eV": -4.9}, "P 3p": {"electrons_per_atom": 1.1, "centre_eV": -6.55, "lower_mark_eV": -10.4, "upper_mark_eV": -3.0}, "O 2p": {"electrons_per_atom": 5.0, "centre_eV": -3.95, "lower_mark_eV": -8.2, "upper_mark_eV": -1.5}}, "shares_within_0.3_eV_of_the_valence_band_top_percent": {"Cr 3d": 54, "O 2p": 42, "P 3p": 1, "the rest": 3}, "shares_within_0.3_eV_of_the_conduction_band_bottom_percent": {"Cr 3d": 69, "O 2p": 16, "P 3p": 2, "the rest": 13}, "shares_of_the_highest_filled_state_percent": {"Cr 3d": 49, "O 2p": 47, "P 3p": 1, "the rest": 3}, "shares_of_the_lowest_empty_state_percent": {"Cr 3d": 69, "O 2p": 15, "P 3p": 3, "the rest": 14}, "other_spins_edge_below_the_valence_band_top_eV": 1.06, "other_spins_edge_above_the_conduction_band_bottom_eV": 0.86, "top_and_bottom_have_opposite_spins": false}, "structure": {"cell": {"a": 7.367, "b": 8.723, "c": 12.39, "beta": 113}, "sites": [["Cr", "4e", 0.2452, 0.0682, 0.2063], ["H", "4e", 0.2237, 0.137, 0.4448], ["H", "4e", 0.25, 0.6822, 0.8873], ["P", "4e", 0.1423, 0.1127, 0.7935], ["P", "4e", 0.2081, 0.6179, 0.4781], ["P", "4e", 0.353, 0.1085, 0.6359], ["O", "4e", 0.0108, 0.1447, 0.0761], ["O", "4e", 0.0752, 0.5803, 0.7509], ["O", "4e", 0.1983, 0.2206, 0.3142], ["O", "4e", 0.2025, 0.0826, 0.5085], ["O", "4e", 0.228, 0.0396, 0.7071], ["O", "4e", 0.2564, 0.0286, 0.9135], ["O", "4e", 0.299, 0.5837, 0.6064], ["O", "4e", 0.3237, 0.7541, 0.4555], ["O", "4e", 0.3992, 0.2257, 0.1688], ["O", "4e", 0.4704, -0.0078, 0.3395]], "relaxed_in": "r²SCAN+U (U = 1 eV on Cr)", "starting_structure": "a calculated one from the Materials Project"}, "ground_state": {"method": "r²SCAN+U", "program": "our DFT code", "energy_above_hull_meV_per_atom": 0, "magnetic_order": "ferromagnetic", "kind_of_order_is_decided_in_this_method": false}, "notes_on_the_results": {"notes": ["What a shell has below the lowest energy that is counted, as in the 2s bands of N, O and F, is left out, so its count can be short. That limit may run through a band here, so the marks and centres of H 1s and P 3p may depend on it.", "The remaining notes are on the crystal's structure and ground state.", "The magnetic order is undecided, since the lowest states are too close to rank with confidence."]}, "run_times": {"this_property": ["Our DFT code, r²SCAN+U single point with density of states (64 atoms, 36 k-points, 280-point k-mesh for the density of states, spin-polarised): 4.8 min on 16 vCPUs (AMD EPYC)."]}}